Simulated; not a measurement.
{"formula": "CaAg9Bi2", "space_group": "R-3m", "property": "orbital make-up of the electronic states", "method": {"name": "r²SCAN, with Löwdin's projections of the states", "program": "our DFT code", "known_error": "In our tests on 61 crystals, our DFT code and VASP agreed within 0.05 eV on a centre and 1 point on a share nine times in ten, but another choice of orbitals often changes a share by 10 to 60% of itself, and typically moves a centre by 0.1 eV, or by 0.3 for an early metal's d and 0.7 for a metal's p."}, "notes": ["Our DFT code projects the states on free atoms' orbitals, made orthogonal by Löwdin's method, and our own script averages over energy, so counts and shares are approximate.", "A shell's centre is the mean energy of the middle 80% of its filled states, over all its element's atoms, and its marks are the means around their 10% and 90% points. Its count includes its share of the bonds, so a formally empty shell has one too.", "Energies are from the Fermi level, and states are counted down to −12 eV, or −17 for Bi 6s and Bi 6p. A shell may have gaps between its marks, so its centre is a mean and needn't be a level. Weight in a distant band can pull a mark far out, and the centre too.", "Densities of states are of both spins, and are converged to about 5%, except beside narrow peaks and in dips. Those at the Fermi level are averaged over about 0.1 eV, so beside a steep edge they take in its tail.", "The empty d shell of Ca is projected on for the shares, and not for the counts.", "The d shell of Ca is wide enough to take in part of the neighbours' states, so its weight at the Fermi level can be too high.", "These states are calculated without spin–orbit coupling, which would split Bi 6p."], "caution": "Some of these results are doubtful; see the notes after them.", "values": {"filled_shells": {"Ag 4d": {"electrons_per_atom": 9.9, "centre_eV": -4.8, "lower_mark_eV": -6.0, "upper_mark_eV": -3.6}, "Bi 6s": {"electrons_per_atom": 2.0, "centre_eV": -10.85, "lower_mark_eV": -11.9, "upper_mark_eV": -5.1}, "Bi 6p": {"electrons_per_atom": 3.6, "centre_eV": -2.72, "lower_mark_eV": -5.7, "upper_mark_eV": -0.5}}, "states_at_the_fermi_level_per_eV_per_atom": 0.32, "mean_states_per_eV_per_atom_in_ranges_from_the_fermi_level": {"−1.5 to 0 eV": 0.32, "−0.3 to 0 eV": 0.33, "0 to 0.3 eV": 0.36, "0 to 1.5 eV": 0.33}, "shares_at_the_fermi_level_percent": {"Bi 6p": 34, "Ca 3d": 9, "Ag 4d": 9, "Bi 6s": 1, "the rest": 46}, "states_at_the_fermi_level_per_eV_per_atom_of_its_element": {"Ca 3d": 0.36, "Ag 4d": 0.039, "Bi 6s": 0.021, "Bi 6p": 0.66}}, "structure": {"cell": {"a": 5.678, "c": 27.249}, "sites": [["Ca", "3a", 0, 0, 0], ["Ag", "3b", 0, 0, 0.5], ["Ag", "6c", 0, 0, 0.3333], ["Ag", "18h", 0.1652, 0.8348, 0.2495], ["Bi", "6c", 0, 0, 0.1345]], "relaxed_in": "r²SCAN", "starting_structure": "a calculated one from the Alexandria database"}, "ground_state": {"method": "r²SCAN", "program": "our DFT code", "energy_above_hull_meV_per_atom": 110, "magnetic_order": "none"}, "notes_on_the_results": {"notes": ["Within 1.5 eV of the Fermi level the density of states, per eV and atom and averaged over about 0.1 eV, is highest (0.43) at the lower end of that range. Within 1.5 eV of the Fermi level it is lowest (0.21) at +1.40 eV.", "The rest of the states lies in shells that aren't named, such as most elements' outer s, or in no orbital, as between the atoms. At the Fermi level it is so large that the named shells are a poor description. Most metals' empty p shells aren't projected on, so their neighbours' counts and shares take in part of that weight.", "The remaining notes are on the crystal's structure and ground state.", "Spin–orbit coupling takes the ground state's density of states at the Fermi level from 0.32 to 0.44 per eV per atom."]}, "run_times": {"this_property": ["Our DFT code, r²SCAN single point with density of states, 2 runs (12 atoms, 8×8×8 k-mesh, 14×14×14 k-mesh for the density of states): 60 s to 1.8 min each on 16 vCPUs (Intel Xeon).", "Of these, the runs added for the analysis of the shells (methods run: r²SCAN) used 28 vCPU-minutes.", "Of these, the runs added for the analysis of the Fermi level (methods run: r²SCAN) used 16 vCPU-minutes.", "A calculation may also rest on runs that weren't added for it."]}}